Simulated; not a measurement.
{"material": "amorphous Si₉₄Sc₆ oxynitride with 27% N", "family": "silicate, aluminate and oxynitride glasses", "design": {"Al": 0, "Mg": 0, "Sr": 0, "La": 0, "Y": 0, "Sc": 6, "Ta": 0, "Ti": 0, "nitrogen": 27}, "nominal_atomic_percent": {"Si": 34.36, "Sc": 2.19, "O": 46.32, "N": 17.13}, "method": "A learned potential (a NEP fitted to r²SCAN) cooled 16 melts of about 402 atoms from 4233 K at 7 K/ps in LAMMPS. Anions were kept from pairing in the melts, and any percentage of N in the name is of the anions. The densities and neighbours are the potential's, at 300 K, over the 16 that stayed amorphous. The mean coordination counts the anions around a cation, which lie within 2.75 Å of Sc and 2.1 Å of Si, or 0.1 Å more for nitrogen. The neighbours are counted in the same way. The rest are means over small cells, which the potential quenched faster. r²SCAN in the DFT code relaxed the atoms without spin, in a cell whose volume the potential had set, and HSE06 was run on the result. A gap lies between a cell's highest filled and lowest empty levels at Γ, so tail and defect states count. The formation energy is from the elements' crystals and O₂ and N₂ molecules, with no correction. The quench is many orders of magnitude faster than any real melt's, and the glass has no hydrogen or pores, so a deposited film may be denser or lighter. This composition may crystallise, unmix or lose nitrogen when it is really melted.", "check_against_measurements": {"summary": "This method's density was compared with 56 measurements on bulk silicate, aluminate and oxynitride glasses, of which 23 were new after the potential's last refit. It was 4% low on average and 11% low at worst, in the only glass with Ta, and a change between two glasses was off by 3.7% (root mean square). Only one glass had Ti, and every one with nitrogen also had Mg, Sr, Sc, Y or La. The number density is the same quantity over the known mean mass, so it has the same errors. No deposited film was compared, and nor was any gap, formation energy or coordination number.", "properties": {"density": {"bar": "met", "least_change_taken_as_resolved": "8%"}, "number density": {"bar": "met", "least_change_taken_as_resolved": "8%"}}}, "density_g_per_cm3": {"mean": 2.563, "standard_error": 0.011}, "atoms_per_nm3": {"mean": 75.489, "standard_error": 0.337}, "mean_coordination": {"mean": 4.065, "standard_error": 0.004}, "formation_energy_ev_per_atom": {"mean": -2.356, "standard_error": 0.002}, "r2scan_gap_ev": {"mean": 2.977, "standard_error": 0.29}, "hse06_gap_ev": {"mean": 4.131, "standard_error": 0.293}, "each_glass_density_g_per_cm3": [2.566, 2.533, 2.513, 2.605, 2.497, 2.553, 2.606, 2.6, 2.553, 2.595, 2.468, 2.592, 2.577, 2.533, 2.572, 2.643], "neighbours": {"Sc": {"O": {"number": 3.681, "distance_angstrom": 2.17}, "N": {"number": 1.454, "distance_angstrom": 2.207}}, "Si": {"O": {"number": 2.596, "distance_angstrom": 1.635}, "N": {"number": 1.4, "distance_angstrom": 1.735}}}, "small_cells": {"asked": 6, "relaxed": 6, "with_hse06": 6, "whose_relaxation_ended_early": 0, "with_crystalline_order": 0}, "run_times": ["a learned potential's quench at 7 K/ps in LAMMPS, 4 melts to a run, 4 runs (400 to 402 atoms): 4,833 to 4,953 s each on 4 vCPUs (AMD EPYC).", "a learned potential's quench of 6 small cells in LAMMPS (82 atoms): 233 s on 4 vCPUs (AMD EPYC).", "r²SCAN relaxation, 6 runs (77 to 82 atoms): 14 to 27 s each on 16 vCPUs (AMD EPYC).", "r²SCAN single point, 6 runs (77 to 82 atoms): 8 to 36 s each on 16 vCPUs (AMD EPYC, Intel Xeon).", "HSE06 single point, 6 runs (77 to 82 atoms): 22 to 97 s each on 16 vCPUs (AMD EPYC, Intel Xeon)."]}